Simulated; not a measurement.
{"formula": "V2Pd6Cu", "space_group": "Fmmm", "property": "electric field gradients and quadrupole couplings", "method": {"name": "r²SCAN", "program": "our DFT code", "known_error": "In our tests on 74 crystals, none a known magnet or with a U, 83 quadrupole couplings lay typically 10% from the measured ones, but small ones can be far off, and in four salts with nearly degenerate d orbitals Fe's Mössbauer splittings were mostly 1.6 to 3 times too large."}, "notes": ["The gradients are for atoms at rest. Vzz is the tensor's principal value of largest size. A coupling is the size of eQVzz/h, for the isotope's tabulated quadrupole moment Q (Stone, IAEA, INDC(NDS)-0833, 2021). A site's number counts its element's sites in the structure's order.", "The gradients are those of the magnetic state, whose order, uneven filling of the orbitals or slight distortion can give a site a gradient or an asymmetry that the structure's symmetry forbids. Where it makes a site's atoms differ, the largest is given. An NQR line leaves out the hyperfine field of that order, which would split it.", "The remaining notes are on the crystal's structure and ground state.", "r²SCAN can give a metal moments that are too large, or that the real one lacks, and can choose the wrong order."], "caution": "Some of these results are doubtful; see the notes after them.", "structure": {"cell": {"a": 3.918, "b": 11.145, "c": 11.757}, "sites": [["V", "8i", 0, 0, 0.3362], ["Pd", "8h", 0, 0.3422, 0], ["Pd", "16m", 0, 0.1564, 0.167], ["Cu", "4a", 0, 0, 0]], "relaxed_in": "r²SCAN", "starting_structure": "a calculated one from the Alexandria database"}, "values": {"sites": {"V": {"Vzz_1e21_V_per_m2": 1.37, "asymmetry": 0.22, "isotope": "51V", "quadrupole_coupling_size_MHz": 1.72, "highest_NQR_line_MHz": 0.367}, "Pd1": {"Vzz_1e21_V_per_m2": -5.15, "asymmetry": 0.08, "isotope": "105Pd", "quadrupole_coupling_size_MHz": 82.2, "highest_NQR_line_MHz": 24.6}, "Pd2": {"Vzz_1e21_V_per_m2": -4.64, "asymmetry": 0.86, "isotope": "105Pd", "quadrupole_coupling_size_MHz": 74.1, "highest_NQR_line_MHz": 20.1}, "Cu": {"Vzz_1e21_V_per_m2": -2.31, "asymmetry": 0.25, "Vzz_axis": "along b", "isotope": "63Cu", "quadrupole_coupling_size_MHz": 12.3, "highest_NQR_line_MHz": 6.2}}}, "ground_state": {"method": "r²SCAN", "program": "our DFT code", "energy_above_hull_meV_per_atom": 13, "magnetic_order": "antiferromagnetic", "kind_of_order_is_decided_in_this_method": false}, "notes_on_the_results": {"notes": ["By Löwdin's projections, Cu's d orbitals hold 9.72 electrons, and dxy + dx²−y² − (dxz + dyz)/2 − dz² is −0.02, with z along the axis of Vzz. These counts move charge from anions to cations, so they compare only between sites with like neighbours, and to about 0.03 electron. A positive imbalance makes Vzz more positive, but uneven p orbitals, which aren't counted, often outweigh it.", "The gradient at Pd1 and Pd2 is what is left of large parts that cancel. In our repeats of gradients over 0.3 × 10²¹ V/m² that passed our other checks, our DFT code's and VASP's sizes differed by over a quarter at 3 of 36 sites of Pd and 12 of 55 of Pt.", "At V, Pd1 and Pd2, a coarser mesh of k-points may change the gradient by up to a quarter, or by 0.04 × 10²¹ V/m² where it is small.", "Where the asymmetry is near 1, Vzz's sign and axis say little.", "The remaining notes are on the crystal's structure and ground state.", "The magnetic order is undecided, since the lowest states are too close to rank with confidence."]}, "run_times": {"this_property": ["Our DFT code, r²SCAN single point with electric field gradients, 2 runs (18 atoms, spin-polarised): 43 s (324 k-points) and 82 s (704 k-points) on 16 vCPUs (AMD EPYC).", "Our DFT code, r²SCAN single point (18 atoms, 324 k-points, spin-polarised): 53 s on 16 vCPUs (AMD EPYC).", "Together these used 47 vCPU-minutes."]}}